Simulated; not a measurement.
{"formula": "SrBi2Se4", "space_group": "R-3m", "property": "orbital make-up of the electronic states", "method": {"name": "r²SCAN+rVV10, with Löwdin's projections of the states", "program": "our DFT code", "known_error": "In our tests on 61 crystals, our DFT code and VASP agreed within 0.05 eV on a centre and 1 point on a share nine times in ten, but another choice of orbitals often changes a share by 10 to 60% of itself, and typically moves a centre by 0.1 eV, or by 0.3 for an early metal's d and 0.7 for a metal's p."}, "notes": ["Our DFT code projects the states on free atoms' orbitals, made orthogonal by Löwdin's method, and our own script averages over energy, so counts and shares are approximate.", "A shell's centre is the mean energy of the middle 80% of its filled states, over all its element's atoms, and its marks are the means around their 10% and 90% points. Its count includes its share of the bonds, so a formally empty shell has one too.", "Energies are from the valence-band top, and states are counted down to −17 eV. A shell may have gaps between its marks, so its centre is a mean and needn't be a level. Weight in a distant band can pull a mark far out, and the centre too.", "The shares of the highest filled and the lowest empty state are means over any states that are degenerate with them. Those within 0.3 eV can differ, since a flatter band nearby can outweigh that state.", "The rest of the states lies in shells that aren't named, such as most elements' outer s, or in no orbital, as between the atoms. Most metals' empty p shells aren't projected on, so their neighbours' counts and shares take in part of that weight.", "The empty d shell of Sr is projected on for the shares, and not for the counts.", "The d shell of Sr is wide enough to take in part of the neighbours' states, so its weight in the filled states can be too high.", "These states are calculated without spin–orbit coupling, which would split Bi 6p and Se 4p, and could mix or swap the make-up of the band edges.", "The remaining notes are on the crystal's structure and ground state.", "The ground state's two gaps alone don't show whether spin–orbit coupling has inverted the bands.", "Without spin–orbit coupling, the gap in r²SCAN+rVV10 of a compound of Pb, Bi or Po can be far wider than the real one, as it is in PbTe and Bi₂Te₃.", "With spin–orbit coupling a gap in r²SCAN+rVV10 is usually too narrow, unless the bands are inverted, so it needn't be nearer the real one than the gap without."], "values": {"filled_shells": {"Bi 6s": {"electrons_per_atom": 2.0, "centre_eV": -10.36, "lower_mark_eV": -13.5, "upper_mark_eV": -4.0}, "Bi 6p": {"electrons_per_atom": 2.3, "centre_eV": null, "lower_mark_eV": null, "upper_mark_eV": -1.9}, "Se 4p": {"electrons_per_atom": 4.8, "centre_eV": -2.19, "lower_mark_eV": -4.2, "upper_mark_eV": -0.9}}, "shares_within_0.3_eV_of_the_valence_band_top_percent": {"Se 4p": 82, "Bi 6s": 9, "Bi 6p": 5, "Sr 4d": 1, "the rest": 3}, "shares_within_0.3_eV_of_the_conduction_band_bottom_percent": {"Bi 6p": 64, "Se 4p": 10, "Sr 4d": 1, "the rest": 24}, "shares_of_the_highest_filled_state_percent": {"Se 4p": 85, "Bi 6s": 10, "Bi 6p": 2, "the rest": 4}, "shares_of_the_lowest_empty_state_percent": {"Bi 6p": 68, "Se 4p": 2, "the rest": 30}}, "structure": {"cell": {"a": 4.225, "c": 40.089}, "sites": [["Sr", "3a", 0, 0, 0], ["Bi", "6c", 0, 0, 0.4279], ["Se", "6c", 0, 0, 0.132], ["Se", "6c", 0, 0, 0.287]], "relaxed_in": "r²SCAN+rVV10", "starting_structure": "a calculated one, made by putting other elements into a structure from the Materials Project or the Crystallography Open Database and relaxing it with the learned potential PET-OMat"}, "ground_state": {"method": "r²SCAN+rVV10", "program": "our DFT code", "energy_above_hull_meV_per_atom": 37, "magnetic_order": "none"}, "repeats": [{"of": "the analysis of the shells", "report": ["Where the record gives no value, any figure that this repeat has for it isn't a value either.", "Our own script projected VASP's r²SCAN+rVV10 states of our DFT code's structure on free atoms' orbitals, made orthogonal by Löwdin's method, so counts and shares are approximate.", "Filled states per atom, of the shells that this analysis covers, with their centre, and in brackets their mean energies around the 10% and the 90% mark: Bi 6s, 2.0 electrons at −10.36 eV (−13.49 to −3.91); Bi 6p, 2.3 electrons at −3.81 eV (−10.24 to −1.91); Se 4p, 4.8 electrons at −2.20 eV (−4.20 to −0.88).", "Energies are from the valence-band top, and states are counted down to −17 eV. A shell may have gaps between its marks, and a little weight in a distant band can pull either one far out."]}, {"of": "the analysis of the band edges", "report": ["Where the record gives no value, any figure that this repeat has for it isn't a value either.", "Our own script projected VASP's r²SCAN+rVV10 states of our DFT code's structure on free atoms' orbitals, made orthogonal by Löwdin's method, so counts and shares are approximate.", "States within 0.3 eV of the valence-band top: 82% Se 4p, 9% Bi 6s, 5% Bi 6p, 1% Sr 4d and 3% in other orbitals. The highest filled state itself is 85% Se 4p, 10% Bi 6s, 2% Bi 6p and 4% in other orbitals.", "States within 0.3 eV of the conduction-band bottom: 65% Bi 6p, 10% Se 4p, 1% Sr 4d and 24% in other orbitals. The lowest empty state itself is 68% Bi 6p, 2% Se 4p and 30% in other orbitals.", "The analysis covers only Sr 4d, Bi 6s, Bi 6p and Se 4p, so any other shell, such as the s of Sr, counts among the other orbitals, however large its part."]}], "notes_on_the_results": {"notes": ["Part of Bi 6p lies far down, among the s bands, which pull its lower mark down to −10.4 eV, and can pull its centre too, which comes out at −3.84 eV, so neither is given as a value."]}, "run_times": {"this_property": ["Our DFT code, r²SCAN+rVV10 single point with density of states, 2 runs (7 atoms, 8×8×8 k-mesh, 15×15×15 k-mesh for the density of states): 24 to 25 s each on 16 vCPUs (AMD EPYC).", "Of these, the runs added for the analysis of the shells (methods run: r²SCAN+rVV10) used 6.4 vCPU-minutes.", "Of these, the runs added for the analysis of the band edges (methods run: r²SCAN+rVV10) used 6.7 vCPU-minutes.", "A calculation may also rest on runs that weren't added for it."]}}